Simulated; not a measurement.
{"formula": "Nb2P4O15", "space_group": "P2_1", "property": "core-level shift in X-ray photoemission", "of": {"line": "Nb 3d", "reference": "niobium, in space group 229"}, "method": {"name": "r²SCAN without spin–orbit coupling, with a core electron taken out of one atom in a supercell of 84 atoms, and the valence electrons relaxed (ΔSCF). Our own script subtracts the reference crystal's result", "program": "VASP 6.6.1, with our DFT code and pydefect 0.10.1 for a charged supercell's images", "known_error": "In our tests on 16 lines of oxides with a gap, 11 shifts were 0.4 to 1.5 eV above the measured ones, by 1.1 on average, and the others, which were Ti's and those of the narrow-gap Bi₂O₂Se, were up to 0.8 below them."}, "notes": ["The hole leaves the supercell charged. The screening part includes a correction of +0.68 eV for its periodic images, with the electrons' permittivity of 2.8 to 2.9 that our DFT code gives in r²SCAN.", "Counted from the valence band's top, as the known error's measurements of such crystals are too, a shift tells as much of that top as of the atom's charge. Counted from the Fermi level, as most spectra are, the line would lie higher by up to that top's real distance from the conduction band. The top is r²SCAN's, whose error differs between kinds of state, so a small shift between two crystals with unlike tops may be the functional's.", "The sites of Nb are numbered as the structure lists them, and a value without a site is the mean over its atoms.", "A positive shift is a higher binding energy than the reference's. The initial-state part is from the level's depth in the ground state, and the screening part is positive where the hole is screened less well than in the reference. Satellites, vibrations and surfaces are left out.", "The level's depth is from the crystal's own cell, and the screening part from two runs of the supercell with the same settings, with the hole and without. There the hole's atom is a species of its own, and the others may have softer PAW files.", "The reference was calculated at its measured structure.", "The remaining notes are on the crystal's structure and ground state.", "In a wide-gap oxide of Ti, V, Nb, Ta, Mo or W, the gap in r²SCAN is typically 0 to 15% below the measured edge of absorption, by our tests."], "structure": {"cell": {"a": 8.435, "b": 6.649, "c": 10.951, "beta": 105.79}, "sites": [["Nb", "2a", 0.1961, 0, 0.4017], ["Nb", "2a", 0.2158, 0.9766, 0.8975], ["P", "2a", 0.1732, 0.6731, 0.1432], ["P", "2a", 0.1901, 0.2971, 0.6577], ["P", "2a", 0.413, 0.6149, 0.6113], ["P", "2a", 0.4163, 0.3512, 0.1456], ["O", "2a", 0.0153, 0.5566, 0.094], ["O", "2a", 0.0355, 0.4152, 0.5983], ["O", "2a", 0.1606, 0.2149, 0.3159], ["O", "2a", 0.1707, 0.809, 0.7769], ["O", "2a", 0.1735, 0.809, 0.2534], ["O", "2a", 0.1993, 0.2271, 0.7909], ["O", "2a", 0.2193, 0.1273, 0.5739], ["O", "2a", 0.2218, 0.7826, 0.0376], ["O", "2a", 0.2815, 0.7108, 0.5113], ["O", "2a", 0.3089, 0.1986, 0.0661], ["O", "2a", 0.319, 0.5193, 0.1975], ["O", "2a", 0.3451, 0.4425, 0.6823], ["O", "2a", 0.4463, 0.0215, 0.4294], ["O", "2a", 0.464, 0.957, 0.9143], ["O", "2a", 0.4818, 0.7692, 0.7213]], "relaxed_in": "r²SCAN", "starting_structure": "a calculated one from the Materials Project"}, "values": {"binding_energy_from_the_valence_band_top_eV": 204.88, "binding_energy_shift_eV": 2.58, "initial_state_part_eV": 0.03, "screening_part_eV": 2.55, "binding_energy_from_the_valence_band_top_by_site_eV": {"Nb1": 204.93, "Nb2": 204.84}, "binding_energy_shift_by_site_eV": {"Nb1": 2.63, "Nb2": 2.54}, "initial_state_part_by_site_eV": {"Nb1": 0.08, "Nb2": -0.02}, "screening_part_by_site_eV": {"Nb1": 2.55, "Nb2": 2.56}, "counted_from": "the valence band's top", "reference_counted_from": "the Fermi level"}, "ground_state": {"method": "r²SCAN", "program": "our DFT code", "energy_above_hull_meV_per_atom": 15, "magnetic_order": "none"}, "notes_on_the_results": {"notes": ["The remaining notes are on the crystal's structure and ground state.", "The crystal's relaxation began in space group P1 with 42 atoms in the primitive cell, and ended within 0.03 Å of the higher symmetry of space group P2_1."]}, "run_times": {"this_property": ["Our DFT code, r²SCAN DFPT permittivity and Born charges with their ground state (42 atoms, 18 k-points, further k-points of its own for the field's response): 54 s on 16 vCPUs (AMD EPYC).", "pydefect, image-charge correction: 2 s on 4 vCPUs (AMD EPYC).", "Its runs, timed or not, include those on its reference."]}}